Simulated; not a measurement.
{"material": "amorphous SiO₂/largely crystalline HfO₂ with an oxide layer of 75% W and 25% Ce", "family": "dipole layers between amorphous silica and largely crystalline hafnia", "design": {"dopant": "W", "codopant": "Ce", "share": 25}, "added_cations_1e14_per_cm2": {"Ce": 1.81, "W": 5.44}, "method": "Learned potentials made this structure. NEP89 quenched the two films, and PET-MAD relaxed them, and then, with every mass set to 25 u, melted the middle of the stack at 5000 K, held it at 3200 K for 4.5 ps, cooled it to 1400 K in 9 ps and then to 100 K, and relaxed it. r²SCAN at 500 eV (PAW, Γ point, dipole correction) then relaxed it for up to 12 steps, towards 0.12 eV/Å. Atoms tagged 0 stayed where the potentials put them, and those tagged 2 moved as one body. The undoped stacks' and crystalline oxides' values were calculated beforehand in the DFT code, with the same PAW files. A threshold shift is the vacuum step of a blank, which is the same stack with a layer of HfO₂, less this stack's.", "check_against_measurements": "This method missed its check: for six elements, differences between mean shifts were 0.32 V off, where 0.25 was allowed and predicting no change gives 0.44. That supports a large change's direction, and not its size. The other quantities are unchecked. No measured shift was compared for Ce. No measured shift was compared for W.", "limits": "There is no silicon channel, gate metal or fixed charge, and the layer was put at the interface by hand. The potentials have no explicit long-range electrostatics. PET-MAD's energies favour large dipoles more than r²SCAN's do, so it probably exaggerates differences between layers. The slab's free faces can set its gap. The melt's height is fixed by an assumed volume for each oxide, which the added thickness mostly repeats.", "note": "This is one small glass. Its step scatters from glass to glass by 0.6 to 1.2 V, depending on the layer, so only the mean of many is a prediction. A state's shares are as the DFT code divides it among the atoms, and another division would give other shares.", "zero_of_the_shifts": "The blank only adds HfO₂ to HfO₂, which should shift nothing, yet its vacuum step lies 0.26 ± 0.05 V from that of the stack with no layer, for an unknown cause. So the zero of these shifts is unsure by about that much, and those from the blank were mostly more negative than the measured ones.", "threshold_shift_of_all_cells_V": {"mean": -0.38, "standard_error": 0.066, "cells": 123, "mean_from_the_stack_with_no_layer": -0.108}, "r2SCAN": {"vacuum_step_hafnia_less_silica_eV": -1.16, "slab_gap_eV": 1.379, "highest_filled_state_shares": {"O": 0.96, "Si": 0.0, "Hf": 0.04, "W": 0.0, "Ce": 0.0}, "lowest_empty_state_shares": {"O": 0.03, "Si": 0.0, "Hf": 0.0, "W": 0.0, "Ce": 0.97}, "threshold_shift_V": -0.384, "largest_force_left_eV_per_angstrom": 0.094, "dopants": {"Ce": {"effective_coordination_number": 3.93, "oxygen_bond_angstrom": 2.162, "share_of_its_oxygens_on_Si": 0.0, "share_of_its_oxygens_on_Hf": 0.56}, "W": {"effective_coordination_number": 4.66, "oxygen_bond_angstrom": 1.842, "share_of_its_oxygens_on_Si": 0.2, "share_of_its_oxygens_on_Hf": 0.32}}, "Si_O_Si_bridges": 45, "oxygens_on_one_Si": 6, "O_O_bonds": 0}, "structure_from_the_learned_potentials": {"cell_angstrom": [10.5, 10.5, 31.0], "elements": "O Si Si Si O O O Si O O O O O O O Si O O Si Si O O Si O O Si O O Si O Si O Si O Si O O O Si O O O O O Si Si O O O Si O O O O Si O O Si O O O O O Si O Si O Si Si Si O O O O O Hf O Hf O O Hf Hf Hf Hf Hf O O O Hf O O O O Hf O Hf O O O O O O O O O O O O O Hf O Hf Hf O Hf Hf O O O O Hf Hf O O O Hf O O Hf O Hf Hf Hf O O O Hf O O O O Hf O O O W Ce O W O O O O W O W O Ce O O O O W O O O O O W O O O O O", "tags": "111010100110101011000100100011101000011111101111011010101000010100111010111121111111212121222221221212221222122122211111211122211122221122122121111111111111111111111111111111", "positions_angstrom": [[0.307, 7.103, 14.571], [5.792, 9.681, 10.422], [1.848, 8.298, 11.804], [6.634, 8.382, 7.754], [2.599, 9.708, 11.554], [3.826, 2.789, 9.069], [6.506, 0.431, 11.184], [9.465, 2.589, 8.522], [0.504, 2.255, 8.058], [8.747, 5.927, 13.334], [1.41, 7.348, 10.549], [0.215, 10.23, 8.015], [5.367, 8.515, 11.52], [9.564, 5.928, 6.334], [4.376, 10.26, 9.833], [0.152, 10.073, 6.38], [0.024, 2.759, 12.103], [3.786, 1.786, 11.338], [8.408, 1.641, 6.085], [4.251, 2.934, 7.529], [5.741, 6.997, 7.756], [5.171, 7.182, 13.931], [5.97, 5.375, 7.677], [7.142, 5.053, 6.613], [6.524, 3.127, 11.18], [5.689, 0.572, 6.347], [8.088, 7.968, 7.21], [10.138, 7.206, 8.645], [9.383, 1.722, 11.631], [0.693, 5.032, 13.054], [6.159, 4.635, 10.718], [8.391, 1.663, 7.72], [3.614, 3.262, 10.624], [6.766, 9.087, 9.196], [2.854, 0.858, 6.392], [1.548, 0.157, 5.72], [4.211, 0.313, 5.677], [1.639, 0.948, 10.164], [0.026, 6.592, 10.085], [8.11, 1.919, 12.611], [4.546, 4.564, 10.945], [5.548, 1.714, 13.381], [2.214, 3.794, 11.156], [4.683, 4.481, 7.23], [10.146, 5.672, 14.127], [4.509, 8.352, 12.912], [6.869, 5.877, 11.538], [9.218, 2.126, 10.056], [3.076, 2.492, 6.468], [6.566, 1.782, 12.123], [0.178, 4.995, 10.407], [6.43, 4.784, 9.112], [8.15, 8.361, 12.52], [9.149, 4.119, 8.125], [8.155, 6.76, 12.073], [2.651, 0.53, 8.003], [3.042, 7.626, 12.691], [9.586, 7.378, 7.111], [9.504, 0.503, 5.686], [8.792, 3.213, 5.686], [6.974, 1.133, 5.496], [3.883, 2.687, 15.434], [6.045, 9.573, 6.841], [3.137, 0.438, 10.673], [5.433, 1.809, 7.383], [8.686, 4.574, 6.631], [9.64, 0.121, 11.799], [9.498, 9.305, 12.735], [0.755, 4.142, 11.688], [1.196, 0.878, 8.637], [3.988, 8.321, 19.645], [10.424, 8.464, 6.214], [8.52, 2.704, 21.889], [8.41, 1.076, 18.256], [1.518, 2.639, 21.846], [8.536, 6.646, 20.072], [10.256, 1.235, 23.689], [3.208, 4.195, 21.39], [1.854, 7.834, 18.356], [1.482, 4.571, 17.565], [6.863, 9.162, 21.431], [10.185, 3.863, 21.274], [10.162, 9.39, 21.307], [5.042, 6.635, 20.114], [6.756, 5.014, 25.077], [1.354, 5.112, 21.452], [5.008, 8.966, 25.442], [8.304, 6.044, 17.889], [5.008, 7.598, 23.971], [4.626, 8.158, 16.454], [3.252, 3.764, 23.491], [6.756, 6.482, 23.683], [10.26, 3.763, 23.494], [10.256, 5.013, 25.08], [3.254, 1.234, 23.686], [4.881, 1.466, 20.233], [5.003, 3.717, 25.442], [1.509, 8.963, 25.443], [0.094, 0.078, 19.494], [10.255, 6.482, 23.687], [1.755, 7.824, 21.58], [1.508, 3.716, 25.454], [1.505, 0.906, 25.504], [8.506, 0.909, 25.503], [5.065, 5.12, 21.532], [8.503, 6.161, 25.501], [6.763, 3.762, 23.494], [5.007, 0.907, 25.496], [4.971, 2.638, 21.888], [5.007, 2.348, 23.97], [6.764, 9.011, 23.488], [1.581, 1.409, 20.23], [1.506, 7.598, 23.968], [1.505, 6.159, 25.501], [8.507, 7.6, 23.969], [1.377, 6.633, 19.927], [3.283, 2.81, 19.829], [10.274, 10.413, 16.625], [3.217, 0.2, 19.836], [8.423, 10.314, 21.215], [10.256, 10.26, 25.074], [3.322, 9.232, 21.355], [10.208, 5.375, 19.463], [5.585, 3.527, 17.633], [3.258, 6.483, 23.687], [6.759, 10.263, 25.073], [10.258, 9.012, 23.487], [1.466, 10.391, 21.624], [6.832, 3.836, 21.387], [8.491, 7.812, 21.875], [1.506, 2.35, 23.978], [8.508, 2.352, 23.976], [3.255, 10.259, 25.073], [8.511, 3.717, 25.452], [6.574, 2.531, 19.861], [10.145, 2.625, 16.912], [3.255, 5.012, 25.078], [6.76, 1.234, 23.683], [4.981, 7.826, 21.868], [5.008, 6.16, 25.504], [8.51, 8.966, 25.444], [9.961, 4.556, 17.462], [3.256, 9.011, 23.486], [3.228, 5.676, 19.867], [10.135, 7.881, 19.976], [4.138, 0.986, 14.54], [3.112, 3.445, 17.195], [9.876, 4.955, 15.531], [6.725, 5.094, 17.727], [6.696, 5.238, 19.648], [6.836, 7.836, 19.881], [1.812, 8.997, 15.865], [2.587, 1.013, 13.849], [6.839, 1.88, 17.763], [8.508, 5.146, 21.397], [0.098, 8.618, 15.6], [3.98, 0.209, 16.167], [3.087, 9.335, 17.766], [7.976, 3.615, 17.723], [5.207, 6.178, 17.91], [9.844, 7.889, 16.949], [6.532, 5.65, 15.888], [4.943, 6.622, 15.674], [0.418, 8.556, 12.487], [9.514, 9.558, 14.349], [4.576, 9.728, 13.732], [1.719, 1.398, 17.982], [3.574, 5.565, 15.762], [10.323, 1.112, 17.884], [5.556, 0.737, 18.403], [6.721, 1.54, 16.093], [0.002, 2.674, 19.652], [9.17, 6.928, 10.857], [5.209, 10.384, 21.413]]}, "structure_after_r2SCAN": {"cell_angstrom": [10.5, 10.5, 31.0], "elements": "O Si Si Si O O O Si O O O O O O O Si O O Si Si O O Si O O Si O O Si O Si O Si O Si O O O Si O O O O O Si Si O O O Si O O O O Si O O Si O O O O O Si O Si O Si Si Si O O O O O Hf O Hf O O Hf Hf Hf Hf Hf O O O Hf O O O O Hf O Hf O O O O O O O O O O O O O Hf O Hf Hf O Hf Hf O O O O Hf Hf O O O Hf O O Hf O Hf Hf Hf O O O Hf O O O O Hf O O O W Ce O W O O O O W O W O Ce O O O O W O O O O O W O O O O O", "tags": "111010100110101011000100100011101000011111101111011010101000010100111010111121111111212121222221221212221222122122211111211122211122221122122121111111111111111111111111111111", "positions_angstrom": [[0.44, 7.107, 14.48], [5.823, 9.694, 10.393], [1.952, 8.211, 11.716], [6.634, 8.382, 7.754], [2.652, 9.637, 11.442], [3.826, 2.789, 9.069], [6.572, 0.423, 11.138], [9.465, 2.589, 8.522], [0.504, 2.255, 8.058], [8.81, 5.928, 13.384], [1.522, 7.247, 10.47], [0.215, 10.23, 8.015], [5.439, 8.499, 11.457], [9.564, 5.928, 6.334], [4.421, 10.267, 9.778], [0.152, 10.073, 6.38], [0.094, 2.765, 12.056], [3.841, 1.727, 11.325], [8.408, 1.641, 6.085], [4.251, 2.934, 7.529], [5.741, 6.997, 7.756], [5.389, 7.223, 13.855], [5.97, 5.375, 7.677], [7.142, 5.053, 6.613], [6.686, 3.111, 11.136], [5.689, 0.572, 6.347], [8.088, 7.968, 7.21], [10.138, 7.206, 8.645], [9.482, 1.691, 11.605], [0.75, 5.111, 12.867], [6.246, 4.612, 10.722], [8.391, 1.663, 7.72], [3.693, 3.218, 10.638], [6.766, 9.087, 9.196], [2.854, 0.858, 6.392], [1.548, 0.157, 5.72], [4.211, 0.313, 5.677], [1.663, 0.954, 10.158], [0.126, 6.506, 10.016], [8.216, 1.849, 12.597], [4.651, 4.483, 11.007], [5.656, 1.716, 13.302], [2.319, 3.761, 11.194], [4.683, 4.481, 7.23], [10.283, 5.687, 14.034], [4.614, 8.309, 12.851], [6.961, 5.852, 11.533], [9.247, 2.108, 10.047], [3.076, 2.492, 6.468], [6.691, 1.764, 12.066], [0.331, 4.893, 10.22], [6.43, 4.784, 9.112], [8.284, 8.337, 12.438], [9.149, 4.119, 8.125], [8.258, 6.716, 12.076], [2.651, 0.53, 8.003], [3.156, 7.576, 12.626], [9.586, 7.378, 7.111], [9.504, 0.503, 5.686], [8.792, 3.213, 5.686], [6.974, 1.133, 5.496], [4.074, 2.757, 15.18], [6.045, 9.573, 6.841], [3.167, 0.412, 10.619], [5.433, 1.809, 7.383], [8.686, 4.574, 6.631], [9.77, 0.094, 11.73], [9.631, 9.278, 12.664], [0.834, 4.124, 11.584], [1.196, 0.878, 8.637], [4.386, 8.265, 19.459], [10.424, 8.464, 6.214], [9.084, 2.725, 21.679], [8.926, 1.076, 18.09], [2.096, 2.645, 21.641], [9.088, 6.669, 19.861], [10.835, 1.249, 23.484], [3.784, 4.182, 21.193], [2.307, 7.704, 18.104], [2.006, 4.58, 17.394], [7.452, 9.179, 21.233], [10.73, 3.87, 21.079], [10.747, 9.374, 21.122], [5.575, 6.656, 19.932], [7.335, 5.028, 24.872], [1.922, 5.107, 21.28], [5.586, 8.98, 25.237], [8.857, 6.055, 17.692], [5.586, 7.612, 23.767], [4.983, 8.259, 16.339], [3.83, 3.778, 23.287], [7.334, 6.496, 23.478], [10.838, 3.777, 23.29], [10.834, 5.026, 24.875], [3.832, 1.248, 23.481], [5.442, 1.476, 20.0], [5.582, 3.731, 25.237], [2.087, 8.977, 25.238], [0.683, 0.033, 19.279], [10.834, 6.496, 23.482], [2.302, 7.833, 21.419], [2.086, 3.73, 25.249], [2.084, 0.919, 25.299], [9.084, 0.923, 25.298], [5.629, 5.14, 21.35], [9.081, 6.175, 25.296], [7.342, 3.775, 23.289], [5.586, 0.921, 25.291], [5.52, 2.641, 21.67], [5.585, 2.362, 23.766], [7.342, 9.025, 23.284], [2.14, 1.406, 20.041], [2.084, 7.611, 23.764], [2.083, 6.173, 25.296], [9.085, 7.614, 23.764], [1.946, 6.603, 19.79], [3.838, 2.804, 19.613], [10.82, 10.503, 16.401], [3.77, 0.2, 19.634], [9.02, 10.316, 21.016], [10.834, 10.274, 24.87], [3.889, 9.246, 21.161], [10.764, 5.36, 19.306], [6.124, 3.581, 17.346], [3.836, 6.497, 23.482], [7.337, 10.277, 24.868], [10.837, 9.026, 23.283], [2.037, 10.4, 21.438], [7.384, 3.851, 21.172], [9.059, 7.818, 21.667], [2.084, 2.364, 23.773], [9.086, 2.366, 23.771], [3.834, 10.273, 24.868], [9.09, 3.731, 25.248], [7.12, 2.556, 19.644], [10.688, 2.646, 16.764], [3.833, 5.026, 24.873], [7.338, 1.248, 23.479], [5.548, 7.854, 21.657], [5.586, 6.173, 25.299], [9.088, 8.98, 25.24], [10.485, 4.556, 17.326], [3.834, 9.025, 23.282], [3.79, 5.635, 19.675], [10.715, 7.856, 19.806], [4.214, 0.97, 14.367], [3.574, 3.361, 17.04], [10.216, 4.892, 15.413], [7.257, 5.139, 17.51], [7.208, 5.259, 19.425], [7.382, 7.856, 19.684], [2.15, 8.886, 15.638], [2.604, 0.993, 13.815], [7.386, 1.939, 17.515], [9.044, 5.158, 21.173], [0.392, 8.659, 15.466], [4.219, 0.341, 16.052], [3.385, 9.318, 17.591], [8.509, 3.648, 17.555], [5.753, 6.273, 17.733], [10.167, 8.068, 16.894], [7.004, 5.756, 15.709], [5.355, 6.687, 15.635], [0.521, 8.49, 12.386], [9.702, 9.565, 14.269], [4.624, 9.727, 13.616], [2.237, 1.414, 17.822], [4.036, 5.583, 15.744], [10.815, 1.136, 17.726], [6.022, 0.869, 18.095], [7.395, 1.599, 15.85], [0.532, 2.645, 19.467], [9.324, 6.737, 10.902], [5.799, 10.387, 21.149]]}, "run_times": ["melt and quench of 2 cells with the learned potential PET-MAD, 64 runs (174 atoms): 2,205 to 5,605 s each on 4 vCPUs (AMD EPYC, Intel Xeon).", "r²SCAN relaxation, 128 runs (174 atoms): 479 to 16,549 s each on 16 vCPUs (AMD EPYC, Intel Xeon).", "HSE06 single point, 4 runs (174 atoms): 662 to 1,140 s each on 16 vCPUs (AMD EPYC, Intel Xeon)."]}